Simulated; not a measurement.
{"formula": "Zn2SeS", "space_group": "P3m1", "property": "point defect", "of": {"defect": "Se vacancy"}, "method": {"name": "r²SCAN supercell at one k-point, searched from several starting structures in PBEsol, corrected for its size, and set against HSE06's band edges", "program": "VASP 6.6.1, with our DFT code for the band edges and the permittivity, and pydefect 0.10.1 for the correction", "known_error": "Seven anion vacancies' levels were 0.6 eV from measured ones on average; formation energies were 0.5 eV off for Schottky and Frenkel pairs, nearly all in halides, and a like calculation of neutral oxygen vacancies was 0.8 eV off."}, "notes": ["Charges from +2 to −4 were calculated, in a supercell of 48 atoms whose images lie 10.1 Å apart. There, at one mean-value k-point, away from Γ, VASP relaxed 20 defect structures with PBEsol, and then, with r²SCAN, the best at each charge that the defect held. A relaxation stops, often at its first step in the second functional, once it is predicted to gain under 4 meV more in the first or 8 meV in the second, and that gain is counted. One that runs out of steps may have up to 50 meV left. The size correction (after Kumagai and Oba) uses a static permittivity of 8.7 to 9.2 by axis.", "The remaining notes are on the crystal's structure and ground state.", "The gap in r²SCAN is typically 20 to 30% too narrow, by our tests."], "caution": "Some of these results are doubtful; see the notes after them.", "values": {"host_band_gap_eV": 2.66, "stable_charges": [2, 0, -2], "transition_levels": [{"charges": "+2/0", "above_valence_band_eV": 1.11, "below_conduction_band_eV": 1.54}, {"charges": "0/-2", "above_valence_band_eV": 2.48, "below_conduction_band_eV": 0.18}], "formation_energy_with_fermi_level_at_valence_band_top_eV": {"+2": -0.48, "+1": 1.13, "0": 1.75, "-1": 4.39, "-2": 6.7}, "formation_energy_with_fermi_level_in_mid_gap_eV": 1.75, "growth_for_these_energies": {"favours_the_defect": "most", "chemical_potentials_from_elements_at_0_K_eV": {"Se": -1.7}, "in_equilibrium_with": ["the phases into which the crystal would decompose, in its place", "elemental Zn", "solid ZnS from the Materials Project"]}, "opposite_growth": {"chemical_potentials_from_elements_at_0_K_eV": {"Se": 0.0}, "in_equilibrium_with": ["the phases into which the crystal would decompose, in its place", "elemental Se"], "adds_to_formation_energy_eV": 1.7}, "capture_of_a_carrier": {"charge_before": 1, "captures": "hole", "zero_phonon_line_eV": 1.61, "relaxation_energy_eV": 1.18, "mean_phonon_energy_meV": 14, "huang_rhys_factor": 82.5, "classical_barrier_to_nonradiative_capture_eV": 0.04, "emission_peak_if_radiative_eV": null, "emission_width_at_300_K_eV": null}}, "structure": {"cell": {"a": 3.903, "c": 6.411}, "sites": [["Zn", "1a", 0, 0, 0], ["Zn", "1b", "1/3", "2/3", 0.4775], ["Se", "1a", 0, 0, 0.6166], ["S", "1b", "1/3", "2/3", 0.1136]], "relaxed_in": "r²SCAN", "starting_structure": "a calculated one from the Open Quantum Materials Database"}, "ground_state": {"method": "r²SCAN", "program": "our DFT code", "energy_above_hull_meV_per_atom": 16, "magnetic_order": "none"}, "notes_on_the_results": {"notes": ["Aligned by the mean electrostatic potential, HSE06's valence-band top lies 0.36 eV below r²SCAN's, and its conduction-band bottom 0.21 eV above r²SCAN's, whose gap is 2.08 eV with the supercell's settings. Unless it is said below, a deep level stays put while those edges move, so its depth changes by that edge's shift.", "The level (+2/0) takes more than one electron at once (negative U), and there the charge +1 lies 0.50 eV higher. The level (0/−2) takes more than one electron at once (negative U), and there the charge −1 lies 0.17 eV higher.", "At a charge of +2, its 4 nearest Zn (at first 2.42 to 2.46 Å away) move about 0.55 Å outwards. At a charge of 0, its 4 nearest Zn (at first 2.42 to 2.46 Å away) move by up to 0.6 Å outwards and 0.6 Å inwards. At a charge of −2, one Zn atom nearby moves 1.4 Å towards the site, and then has 3 Zn at 2.41 to 2.92 Å and 2 Se at 2.68 Å, while one other Zn atom moves 0.8 Å towards the site.", "These energies put the crystal 16 meV per atom above its competing phases of other formulas, which is within the functional's error, so it is taken as level with them, which narrows the chemical potentials' range or fixes them.", "At a charge of +1 the defect can capture a hole from the valence-band top, which frees 1.61 eV. The atoms then move, by 8.5 amu^½ Å in mass-weighted distance, and give 1.18 eV to phonons, so the emission peaks at 0.43 eV. Of that relaxation, 0.13 eV is the correction for the cell's size, mostly for the ions' polarisation beyond it. The motion and its forces are only those within the cell. By the forces that set off that motion, the phonons' mean energy is 14 meV, and so the Huang–Rhys factor is 83. That makes the band 0.31 eV wide at half its height in the cold, and 0.59 eV at 300 K. The two states' parabolas cross 0.04 eV up, which is the classical barrier to capture without light. Any error in HSE06's gap passes into these energies. This capture is at the level (+2/+1), 1.61 eV above the valence-band top and 1.05 eV below the conduction-band bottom. That isn't among the levels above, since the state at a charge of +1 misses being stable by 0.50 eV where it comes nearest. In that state, with one unpaired electron and 46% of the atoms' spin on three Zn, its 4 nearest Zn (at first 2.42 to 2.46 Å away) move by up to 0.5 Å outwards and 0.1 Å inwards. Stiff modes rule the phonons' mean energy, so the Huang–Rhys factor is a lower bound. By these energies so much of what the capture frees goes to phonons that it would hardly give light, so its peak and width are only for information. In our tests in GaN, this method's emission peaks were 0.15 to 0.9 eV too low.", "That near the conduction-band bottom, and at so high a charge, (0/−2) may not lie in the gap at all, given the error of the correction for the cell's size.", "With the Fermi level at the valence-band top, the formation energy is 10.42 eV at a charge of −3 and 14.26 eV at −4. By these runs those charges are never stable, and in a larger cell the defect may not keep them.", "With the Fermi level less than 0.24 eV above the valence-band top its energy is below zero, so it would form until it had pushed the Fermi level back.", "The level (0/−2) lies inside r²SCAN's own conduction band, and would leave the gap if it moved with that edge to HSE06's. Only the nearest neighbours are listed, so longer bonds may be left out. HSE06 often makes so wide a gap too narrow, by a few tenths of an eV or, in the widest, by over 2 eV, so levels may lie further from one edge or both than is given, and one just inside the true gap may be missed. The edges' error also passes into the formation energies of charged states, and of those with a shallow or localised carrier.", "The remaining notes are on the crystal's structure and ground state.", "Another structure of this formula, one from the Materials Project in space group P-4m2, lies 6 meV per atom below the crystal."]}, "run_times": {"this_property": ["Our DFT code, r²SCAN single point (4 atoms, 144 k-points): 4 s on 4 vCPUs (AMD EPYC).", "Our DFT code, HSE06 single point (4 atoms, 144 k-points): 11 s on 16 vCPUs (AMD EPYC).", "Our DFT code, r²SCAN single point with band energies (4 atoms, 288 k-points, bands at 4 k-points): 7 s on 4 vCPUs (AMD EPYC).", "Our DFT code, r²SCAN DFPT Γ-point phonons, permittivity and Born charges with their ground state (4 atoms, 240 k-points, further k-points of its own for the field's response): 36 s on 4 vCPUs (AMD EPYC).", "pydefect, finite-size charge corrections, 24 runs: 2 to 4 s each on 4 vCPUs (AMD EPYC), summing to 55 s.", "Its runs, timed or not, include those on the perfect crystal, and any on an element, but not those behind its hull of competing phases."]}}